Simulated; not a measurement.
{"formula": "FeGaAl", "space_group": "Pmmm", "property": "magnetocrystalline anisotropy and orbital moments", "method": {"name": "r²SCAN with spin–orbit coupling, by second variation with a local stand-in for r²SCAN's exchange–correlation kernel in the spins' response", "program": "dft", "known_error": "On 20 ferromagnetic metals in our tests, given their measured structures and orders, it had the measured easy direction for 15 and the anisotropy constant within a factor of two for 10, but another order can reverse its sign."}, "notes": ["Orbital moments are means over a site's atoms, within atomic spheres, in second variation, and positive where parallel to the atom's spin.", "The finest k-mesh has 1,728 points, with 62 empty bands and a smearing of 0.05 eV.", "The anisotropy is for 0 K, and includes the dipolar energy. We haven't tested the orbital moments against measurements.", "The remaining notes are on the crystal's structure and ground state.", "r²SCAN puts the magnetic metals Cr, Fe and Co too low in energy beside many of their compounds, so one that has been made can seem unstable, most of all where that element is among its competing phases.", "r²SCAN can give a metal moments that are too large, or that the real one lacks, and can choose the wrong order."], "caution": "Some of these results are doubtful; see the notes after them.", "structure": {"cell": {"a": 2.6, "b": 4.205, "c": 4.24}, "sites": [["Fe", "1a", 0, 0, 0], ["Ga", "1f", 0.5, 0.5, 0], ["Al", "1d", 0.5, 0, 0.5]], "relaxed_in": "r²SCAN", "starting_structure": "a calculated one from the Alexandria database"}, "values": {"anisotropy_constant_MJ_per_m3": 0.013, "anisotropy_energy_meV_per_magnetic_atom": 0.0038, "easy_axis": "c", "hard_axis": "a", "direction_is_clear_of_the_k_point_error": false, "orbital_moments_μB": {"spins along c": {"Fe": 0.042}, "spins along b": {"Fe": 0.039}}}, "ground_state": {"method": "r²SCAN", "program": "dft", "energy_above_hull_meV_per_atom": 12, "magnetic_order": "antiferromagnetic"}, "notes_on_the_results": {"notes": ["In the calculated order, spins are parallel out to 2.60 Å, and opposed in all of the Fe–Fe pairs at 4.21 Å and in all at 4.24 Å. The real crystal's pattern can be another.", "Spin–orbit coupling is added to the collinear state by second variation. In r²SCAN the spin moments within atomic spheres are Fe ±1.93 μB. Without spin–orbit coupling, and on a rough k-mesh, the gap is about 0.2 eV, though the ground state's bands touch or overlap between its points.", "The easiest direction comes out as c. Spins along b cost 0.0038 meV per magnetic atom more, and along a, the hardest, 0.0833. The barrier between the first two is K = 0.0132 MJ/m³, to within about 0.0158 from the k-points and their smearing. K is too near its error, so which direction is easier isn't settled.", "In meV per magnetic atom, the energy along b less that along c is made of +0.0034 from spin–orbit coupling in second variation and +0.0004 from the dipolar fields of every atom's moment, an anion's too (without a sample's shape). Half the change in each element's spin–orbit energy is Fe −0.0036, Ga +0.0133, Al −0.0050. That splits what two elements cause together equally between them, and would add up to the first part if second order were exact.", "The elements' parts nearly cancel, so second variation may be far off a self-consistent result."]}, "run_times": {"this_property": ["r²SCAN single point with force-theorem magnetic anisotropy (6 atoms, 216 k-points, spin-polarised): 66 s on 4 vCPUs (Intel Xeon).", "r²SCAN single point with force-theorem magnetic anisotropy (6 atoms, 216 k-points, 1,728-point k-mesh for the non-self-consistent bands, spin-polarised): 41 s on 16 vCPUs (AMD EPYC).", "pymatgen, Ewald sums of magnetic dipoles: 1 s on 4 vCPUs (Intel Xeon).", "Together these used 15 vCPU-minutes."]}}